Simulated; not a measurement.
{"formula": "SrSnSe2", "space_group": "Cm", "property": "Seebeck coefficient against doping and temperature", "of": {"carriers": "electrons"}, "method": {"name": "Boltzmann equation at a constant relaxation time, on HSE06's bands with spin–orbit coupling, as our own script fitted them to its levels and r²SCAN's", "program": "The DFT code and BoltzTraP2 26.3.1", "known_error": "In our tests on 16 doped crystals with gaps under 1 eV in r²SCAN, it missed 66 measured coefficients by 20 μV/K in the median, and nine in ten by under 70."}, "notes": ["Each mass is that of one parabolic band with as many electrons and the same conductivity or Seebeck coefficient. Those are of the electrons alone, and count the undoped crystal's own among them.", "The values without an axis are for grains of all orientations side by side. In so low a symmetry the axes are the conductivity's principal ones, which are found anew at each doping and temperature.", "While one sign of carrier conducts, the coefficient depends on how the relaxation time changes with energy, and not on its length. The second set of values has scattering in proportion to the density of states, which in doped crystals missed measurements by more, nearly always falling short, and sometimes had the wrong sign.", "Doping only moves the Fermi level in the static crystal's bands, which is crude at 10²¹ per cm³. Phonon drag and polarons are left out, and whether the crystal can be so doped or so heated isn't calculated."], "caution": "Some of these results are doubtful; see the notes after them.", "values": {"net_doping_per_cm3": [1e+18, 1e+19, 1e+20, 1e+21], "seebeck_coefficient_microvolt_per_K": {"300 K": [-356, -172, -56, null], "600 K": [-453, -262, -108, null], "900 K": [-336, -322, -155, null]}, "seebeck_coefficient_with_scattering_by_density_of_states_microvolt_per_K": {"300 K": [-313, -125, -24, null], "600 K": [-390, -200, -53, null], "900 K": [-213, -247, -84, null]}, "seebeck_coefficient_by_axis_microvolt_per_K": {"best conducting": {"300 K": [-353, -168, -55, null], "600 K": [-449, -258, -107, null], "900 K": [-365, -319, -153, null]}, "second": {"300 K": [-368, -184, -57, null], "600 K": [-464, -272, -109, null], "900 K": [-364, -327, -154, null]}, "third": {"300 K": [-349, -165, -56, null], "600 K": [-445, -258, -110, null], "900 K": [-143, -321, -167, null]}}, "conductivity_over_relaxation_time_1e18_per_ohm_m_s": {"300 K": [0.14, 1.4, 12, null], "600 K": [0.14, 1.3, 12, null], "900 K": [0.18, 1.2, 11, null]}, "conductivity_over_relaxation_time_by_axis_1e18_per_ohm_m_s": {"best conducting": {"300 K": [0.27, 2.7, 22, null], "600 K": [0.25, 2.4, 21, null], "900 K": [0.31, 2.3, 20, null]}, "second": {"300 K": [0.11, 1.1, 12, null], "600 K": [0.12, 1.2, 11, null], "900 K": [0.15, 1.1, 11, null]}, "third": {"300 K": [0.046, 0.44, 3.6, null], "600 K": [0.041, 0.4, 3.5, null], "900 K": [0.067, 0.38, 3.4, null]}}, "undoped_seebeck_coefficient_microvolt_per_K": {"300 K": 82, "600 K": 25, "900 K": 4}, "undoped_seebeck_coefficient_with_scattering_by_density_of_states_microvolt_per_K": {"300 K": 400, "600 K": 194, "900 K": 110}, "undoped_seebeck_coefficient_by_axis_microvolt_per_K": {"best conducting": {"300 K": -130, "600 K": -78, "900 K": -59}, "second": {"300 K": 149, "600 K": -12, "900 K": -42}, "third": {"300 K": 532, "600 K": 343, "900 K": 247}}, "undoped_conductivity_over_relaxation_time_1e18_per_ohm_m_s": {"300 K": 9.1e-06, "600 K": 0.0094, "900 K": 0.13}, "undoped_conductivity_over_relaxation_time_by_axis_1e18_per_ohm_m_s": {"best conducting": {"300 K": 1.5e-05, "600 K": 0.015, "900 K": 0.2}, "second": {"300 K": 6.9e-06, "600 K": 0.0075, "900 K": 0.1}, "third": {"300 K": 5.8e-06, "600 K": 0.0057, "900 K": 0.072}}, "undoped_carriers_of_each_sign_per_cm3": {"300 K": 29000000000000.0, "600 K": 3.2e+16, "900 K": 4.8e+17}, "fermi_level_above_the_conduction_band_bottom_eV": {"300 K": [-0.04, 0.03, 0.2, null], "600 K": [-0.14, -0.01, 0.18, null], "900 K": [-0.26, -0.08, 0.15, null]}, "conductivity_mass_in_electron_masses": {"300 K": [0.2, 0.2, 0.23, null], "600 K": [0.21, 0.21, 0.23, null], "900 K": [0.22, 0.23, 0.25, null]}, "seebeck_mass_in_electron_masses": {"300 K": [0.34, 0.35, 0.41, null], "600 K": [0.37, 0.38, 0.42, null], "900 K": [0.41, 0.41, 0.46, null]}, "highest_power_factor_over_relaxation_time_1e10_W_per_m_K2_s": {"300 K": 4.5, "600 K": 18, "900 K": 43}, "doping_at_that_power_factor_per_cm3": {"300 K": 3e+19, "600 K": 6e+20, "900 K": 7e+20}, "seebeck_coefficient_at_that_power_factor_microvolt_per_K": {"300 K": -112, "600 K": -56, "900 K": -83}, "with_a_coefficient_of_at_least_100_microvolt_per_K": {"highest_power_factor_over_relaxation_time_1e10_W_per_m_K2_s": {"600 K": 14, "900 K": 33}, "doping_at_that_power_factor_per_cm3": {"600 K": 9e+19, "900 K": 3e+20}, "seebeck_coefficient_at_that_power_factor_microvolt_per_K": {"600 K": -112, "900 K": -100}}, "gap_of_these_bands_eV": 0.62}, "structure": {"cell": {"a": 6.189, "b": 6.137, "c": 6.192, "beta": 89.62}, "sites": [["Sr", "2a", 0, 0, 0], ["Sn", "2a", 0.4827, 0, 0.5201], ["Se", "2a", 0.0305, 0, 0.5023], ["Se", "2a", 0.4986, 0, 0.9703]], "relaxed_in": "r²SCAN+rVV10", "starting_structure": "a calculated one from the Alexandria database"}, "ground_state": {"method": "r²SCAN+rVV10", "program": "dft", "energy_above_hull_meV_per_atom": 18, "magnetic_order": "none"}, "notes_on_the_results": {"notes": ["The bands are r²SCAN's, corrected by a fit to HSE06's own levels at 62 k-points. Near the edges the fit misses a point that is left out of it by about 2 meV, on average.", "The bands have a gap of 0.62 eV.", "Within 0.3 eV of their bottom, the conduction bands have minima at a point near k = (0.48, 0.5, −0.47) (2 valleys, in one spin–orbit branch). Here k is in the reciprocal axes of the conventional cell. Valleys with a barrier of under 15 meV between them count as one. Where the coupling parts the spins, a valley that is named for a point may lie beside it. Where two bands cross, the interpolation can make the crossing look like a valley.", "The sums count the calculated bands' states within 1.2 eV of the band edges, with BoltzTraP2's limit on the Fermi function's argument (fd._FD_XMAX) set to 60. For the second set, our script finds the mean squared velocity at each energy in bins of 0.005 meV, on up to eight randomly shifted k-meshes.", "BoltzTraP2 interpolated the bands from 459 k-points that symmetry leaves distinct, and misses further points near the edges by about 2 meV. As a check, the sums were repeated with those further points in the interpolation, with other random shifts. That changes the given tables of Seebeck coefficients and conductivities by 8% or less, with a coefficient's size taken as at least 86 μV/K and at most 500.", "The undoped crystal's own electrons and holes change the coefficient by 10 μV/K or more up to 10¹⁸ per cm³ at 900 K, and the second set's often at heavier doping and lower temperature too. Those values hang on the gap, and on giving electrons and holes the same relaxation time.", "The undoped values hang on the gap, and the coefficient above all on the assumption that electrons and holes have the same relaxation time. At 300 and 600 K they hold only for a perfect crystal, since a real one's defects can outnumber so few carriers.", "A null Seebeck coefficient at one doping is where the Fermi level would lie over 0.5 eV beyond the gap, which wasn't calculated.", "The highest power factor is sought among the dopings of 10¹⁷ to 10²¹ per cm³ that give the coefficient the carriers' own sign, and leave the Fermi level within 0.5 eV of the gap. At 600 and 900 K it is still rising at one of those limits. At 600 and 900 K its coefficient is under 100 μV/K in size, so the carriers' own conduction of heat would leave a poor thermoelectric.", "The remaining notes are on the crystal's structure and ground state.", "At its size, the gap in r²SCAN+rVV10 is typically 20 to 40% too narrow, by our tests, and can be under half the real one."]}, "run_times": {"this_property": ["r²SCAN single point, 2 runs (4 atoms): 5 s (72 k-points) and 12 s (300 k-points) on 4 vCPUs (AMD EPYC).", "r²SCAN single point with band energies, 2 runs (4 atoms, 192 k-points): 8 s (bands at 7 k-points) and 16 s (bands at 242 k-points) on 4 vCPUs (AMD EPYC).", "r²SCAN+SOC single point with band energies, 5 runs (4 atoms, 150 k-points): from 11 s (bands at 24 k-points) to 18 s (bands at 186 k-points) on 16 vCPUs (AMD EPYC), summing to 79 s.", "r²SCAN+SOC single point with band energies (4 atoms, 150 k-points, bands at 4 k-points): 19 s on 4 vCPUs (AMD EPYC).", "Gaussian-process model of a hybrid's correction to the bands, 3 runs: 2 s each on 4 vCPUs (AMD EPYC), summing to 6 s.", "HSE06+SOC single point with band energies, 2 runs (4 atoms, 75 k-points, light settings): 58 s (bands at 17 k-points) and 64 s (bands at 21 k-points) on 16 vCPUs (AMD EPYC).", "BoltzTraP2, band interpolation and Boltzmann transport, 2 runs (4 atoms, 6 bands): 59 s (459 irreducible k-points) and 62 s (483 irreducible k-points) on 4 vCPUs (AMD EPYC).", "BoltzTraP2, band interpolation and search for valleys (4 atoms, 6 bands, 459 irreducible k-points): 35 s on 4 vCPUs (AMD EPYC).", "Together these used 68 vCPU-minutes."]}}